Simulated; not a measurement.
{"formula": "Zr6RuIn2", "space_group": "P-62m", "property": "magnetic ground state among collinear orders", "method": {"name": "r²SCAN", "program": "dft", "known_error": "On metals with no moment on V to Ni or in an f shell in our tests, it told rightly whether a magnet has a net moment or is an antiferromagnet in 4 of 7, gave moments to 7 of 18 that have no magnetic order, and made weak magnets' moments several times too large. Its competing phases and elements may have used any of our builds. Put on one zero, their energies agreed within 0.13 meV per atom in nine of ten, but about one magnetic run in fifty ended in another state."}, "notes": ["The moments are spins alone, and a site's is that within a sphere whose radius is about 0.4 of its atom's shortest bond.", "A label such as Zr1 counts that element's sites, in the structure's order.", "The polarisation is averaged over about 0.1 eV."], "caution": "Some of these results are doubtful; see the notes after them.", "structure": {"cell": {"a": 8.195, "c": 3.398}, "sites": [["Zr", "3f", 0.391, 0, 0], ["Zr", "3g", 0.7495, 0, 0.5], ["Ru", "1a", 0, 0, 0], ["In", "2d", "1/3", "2/3", 0.5]], "relaxed_in": "r²SCAN", "starting_structure": "a calculated one from the Alexandria database"}, "values": {"magnetic_order": "ferromagnetic", "kind_of_order_is_decided_in_this_method": false, "net_moment_μB_per_formula_unit": 0.58, "magnetisation_T": 0.034, "site_moments_μB": {"Zr1": 0.05, "Zr2": 0.04}, "spin_polarisation_at_fermi_level_percent": 9, "list_of_orders": [{"order": "parallel spins", "energy_meV_per_magnetic_atom": -0.3}, {"order": "no moments", "energy_meV_per_magnetic_atom": 0}]}, "ground_state": {"method": "r²SCAN", "program": "dft", "energy_above_hull_meV_per_atom": 47}, "notes_on_the_results": {"notes": ["By their coarse meshes of k-points, the list's energies can be several meV off.", "The magnetic order is undecided, since the lowest states are too close to rank with confidence. One of them has no moments, and the values are for another. DFT often gives a metal weak moments that the real one lacks, so this one's may not be real.", "This is the lowest state found from eight collinear starts. The list's distances and energies, per Zr, are from rougher runs with fewer k-points, on the structure relaxed from parallel spins. With the two compared states relaxed and with the full k-points, the best other state lies 0.5 meV per Zr higher."]}}